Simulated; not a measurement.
{"formula": "Tl3CeU2Te6", "space_group": "C2/m", "property": "electric field gradients and quadrupole couplings", "method": {"name": "r²SCAN+rVV10", "program": "dft", "known_error": "In our tests on 74 crystals, none a known magnet or with a U, 83 quadrupole couplings lay typically 10% from the measured ones, but small ones can be far off, and in four salts with nearly degenerate d orbitals Fe's Mössbauer splittings were mostly 1.6 to 3 times too large."}, "notes": ["The gradients are for atoms at rest. Vzz is the tensor's principal value of largest size. A site's number counts its element's sites in the structure's order.", "Spin–orbit coupling is left out, which can move the gradients at and beside Tl, Ce, U and Te. In our tests it moved some heavy elements' by next to nothing, and Bi's in Bi₂Se₃ by over half.", "We haven't compared a gradient at Tl1 and Tl2 with measurement, so the known error doesn't cover it.", "The gradients are those of the magnetic state, whose order, uneven filling of the orbitals or slight distortion can give a site a gradient or an asymmetry that the structure's symmetry forbids. Where it makes a site's atoms differ, the largest is given.", "The remaining notes are on the crystal's structure and ground state.", "r²SCAN leaves the 4f electron of trivalent Ce at the Fermi level, which can make an insulator a metal. A partly filled 4f shell has several states in r²SCAN, and a calculation can end in one that is up to 0.1 eV per atom above the lowest.", "A partly filled 5f shell has several states in r²SCAN, and a calculation can end in one that is up to 0.1 eV per atom above the lowest, with another gap and another ranking of the magnetic orders.", "The ground state's moments on uranium are the spins alone, without the orbital moments that spin–orbit coupling brings. The real moments on uranium, and their order, may be quite different, or they may vanish.", "Beside the open 4f shell of trivalent Ce, Eu or Yb, the gap in r²SCAN+rVV10 usually opens at the 4f levels, and was 4 to 8 times too narrow in our tests on five oxides.", "With spin–orbit coupling a gap in r²SCAN+rVV10 is usually too narrow, so it needn't be nearer the real one than the gap without.", "r²SCAN+rVV10 can choose the wrong magnetic order, or give one to a crystal that really has none."], "caution": "Some of these results are doubtful; see the notes after them.", "structure": {"cell": {"a": 7.864, "b": 13.623, "c": 8.504, "beta": 107.96}, "sites": [["Tl", "2a", 0, 0, 0], ["Tl", "4g", 0, 0.3339, 0], ["Ce", "2d", 0, 0.5, 0.5], ["U", "4h", 0, 0.167, 0.5], ["Te", "4i", 0.2374, 0, 0.7215], ["Te", "8j", 0.2424, 0.3319, 0.7228]], "relaxed_in": "r²SCAN+rVV10", "starting_structure": "a calculated one from the Alexandria database"}, "values": {"sites": {"Tl1": {"Vzz_1e21_V_per_m2": -2.21, "asymmetry": 0.82}, "Tl2": {"Vzz_1e21_V_per_m2": -1.89, "asymmetry": 0.59}, "Ce": {"Vzz_1e21_V_per_m2": null}, "U": {"Vzz_1e21_V_per_m2": null}, "Te1": {"Vzz_1e21_V_per_m2": 3.85, "asymmetry": 0.01, "Vzz_axis": "at 54° to its shortest bond (to U)"}, "Te2": {"Vzz_1e21_V_per_m2": 3.93, "asymmetry": 0.03, "Vzz_axis": "at 55° to its shortest bond (to U)"}}}, "ground_state": {"method": "r²SCAN+rVV10", "program": "dft", "energy_above_hull_meV_per_atom": 1, "magnetic_order": "antiferromagnetic"}, "notes_on_the_results": {"notes": ["In 10²¹ V/m², Vzz comes out as +0.69 (asymmetry 0.38) at Ce and +1.24 (asymmetry 0.50) at U. That isn't given as a value, since the f shell may be partly filled, and this calculation can't be relied on for which of its orbitals are filled.", "By Löwdin's projections, Te1's p orbital along the axis of Vzz holds 1.46 electrons, and the two across it 1.50 each on average; Te2's p orbital along the axis of Vzz holds 1.46 electrons, and the two across it 1.50 each on average. These counts move charge from anions to cations, so they compare only between sites with like neighbours, and to about 0.03 electron. In our tests an imbalance of under 0.2 electron followed the gradient poorly.", "Where the asymmetry is near 1, Vzz's sign and axis say little.", "The remaining notes are on the crystal's structure and ground state.", "The ground state's band edges weren't searched for again with spin–orbit coupling, so its gap with that may be too wide."]}, "run_times": {"this_property": ["r²SCAN+rVV10 single point with electric field gradients, with its SCF unconverged, 2 runs (24 atoms, 48 k-points, spin-polarised): 16 to 43 min each on 16 vCPUs (Intel Xeon).", "r²SCAN+rVV10 single point with electric field gradients (24 atoms, 48 k-points, spin-polarised): 41 min on 32 vCPUs (Intel Xeon).", "r²SCAN+rVV10 single point, with its SCF unconverged (24 atoms, 48 k-points, spin-polarised): 5.9 min on 16 vCPUs (AMD EPYC).", "r²SCAN+rVV10 single point (24 atoms, 48 k-points, spin-polarised): 42 min on 32 vCPUs (Intel Xeon).", "Together these used 61 vCPU-hours."]}}